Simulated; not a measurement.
{"formula": "BiTa7O19", "space_group": "P-6c2", "property": "core-level shift in X-ray photoemission", "of": {"line": "Bi 4f", "reference": "bismuth, in space group 166"}, "method": {"name": "r²SCAN without spin–orbit coupling, with a core electron taken out of one atom in a supercell of 162 atoms, and the valence electrons relaxed (ΔSCF). Our own script subtracts the reference crystal's result", "program": "VASP 6.6.1, with our DFT code and pydefect 0.10.1 for a charged supercell's images", "known_error": "In our tests on 16 lines of oxides with a gap, 11 shifts were 0.4 to 1.5 eV above the measured ones, by 1.1 on average, and the others, which were Ti's and those of the narrow-gap Bi₂O₂Se, were up to 0.8 below them."}, "notes": ["The hole leaves the supercell charged. The screening part includes a correction of +0.25 eV for its periodic images, with the electrons' permittivity of 5.4 to 5.6 that our DFT code gives in r²SCAN.", "Counted from the valence band's top, as the known error's measurements of such crystals are too, a shift tells as much of that top as of the atom's charge. Counted from the Fermi level, as most spectra are, the line would lie higher by up to that top's real distance from the conduction band. The top is r²SCAN's, whose error differs between kinds of state, so a small shift between two crystals with unlike tops may be the functional's.", "A positive shift is a higher binding energy than the reference's. The initial-state part is from the level's depth in the ground state, and the screening part is positive where the hole is screened less well than in the reference. Satellites, vibrations and surfaces are left out.", "The level's depth is from the crystal's own cell, and the screening part from two runs of the supercell with the same settings, with the hole and without. There the hole's atom is a species of its own, and the others may have softer PAW files.", "The reference was calculated at its measured structure.", "The remaining notes are on the crystal's structure and ground state.", "With spin–orbit coupling a gap in r²SCAN is usually too narrow, so it needn't be nearer the real one than the gap without."], "caution": "Some of these results are doubtful; see the notes after them.", "structure": {"cell": {"a": 6.226, "c": 20.055}, "sites": [["Bi", "2a", 0, 0, 0], ["Ta", "2c", "1/3", "2/3", 0], ["Ta", "12l", 0.0266, 0.3341, 0.1564], ["O", "4g", 0, 0, 0.134], ["O", "4h", "1/3", "2/3", 0.1669], ["O", "6k", 0.0437, 0.2922, 0.25], ["O", "12l", 0.0991, 0.3832, 0.0571], ["O", "12l", 0.4209, 0.0875, 0.6537]], "relaxed_in": "r²SCAN", "starting_structure": "a measured one from the Crystallography Open Database"}, "values": {"binding_energy_from_the_valence_band_top_eV": 157.28, "binding_energy_shift_eV": 0.28, "initial_state_part_eV": -0.96, "screening_part_eV": 1.24, "counted_from": "the valence band's top", "reference_counted_from": "the Fermi level"}, "ground_state": {"method": "r²SCAN", "program": "our DFT code", "energy_above_hull_meV_per_atom": 0, "magnetic_order": "none"}, "notes_on_the_results": {"notes": ["In the supercell of the reference, bismuth, the hole raises the Fermi level by 0.3 eV, so these energies may all be too low by up to that much.", "The remaining notes are on the crystal's structure and ground state.", "The ground state's band edges weren't searched for again with spin–orbit coupling, so its gap with that may be too wide.", "Without spin–orbit coupling, a wide gap in r²SCAN of an oxide of Bi is typically within about 10% of the measured edge of absorption."]}, "run_times": {"this_property": ["Our DFT code, r²SCAN DFPT permittivity and Born charges with their ground state (54 atoms, 32 k-points, further k-points of its own for the field's response): 48 s on 16 vCPUs (AMD EPYC).", "pydefect, image-charge correction: 2 s on 4 vCPUs (AMD EPYC).", "Its runs, timed or not, include those on its reference."]}}